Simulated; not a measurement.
{"formula": "Gd3MnAlS7", "space_group": "P6_3", "property": "infrared spectrum", "method": {"name": "r²SCAN, from the harmonic vibrations at Γ and the Born charges, with those charges from Berry phases, and with the electronic permittivity in HSE06", "program": "dft", "known_error": "In our tests of r²SCAN on 200 measured infrared and Raman lines of 41 crystals, half of the frequencies were within 1.6% and nine in ten within 7%, soft ones worst, but no intensity was compared with a measurement; none of those tests was on a magnet."}, "notes": ["By symmetry, the optical modes are 12E2, seen in Raman spectra alone; 11A + 11E1, seen in both Raman and infrared spectra; and 12B, seen in neither.", "Only a few kinds of bond are examined in naming a mode's motion, so it may also stretch others.", "The magnetic order has less symmetry than the atoms, and the modes are averaged over its domains, so any splitting that it causes is left out.", "The lines are at their harmonic, transverse frequencies. Stability away from Γ wasn't calculated. Intensities are areas, averaged over directions and for a mole of the formula as it's written. A relative one has the largest as 100, and is null where symmetry forbids the line. Brackets give the direction of the field that is absorbed. Only the main shares of the kinetic energy are given.", "The remaining notes are on the crystal's structure and ground state.", "r²SCAN can choose the wrong magnetic order, or give one to a crystal that really has none."], "caution": "Some of these results are doubtful; see the notes after them.", "structure": {"cell": {"a": 9.764, "c": 6.155}, "sites": [["Gd", "6c", 0.1512, 0.3791, 0], ["Mn", "2a", 0, 0, 0.3169], ["Al", "2b", "1/3", "2/3", 0.423], ["S", "2b", "1/3", "2/3", 0.7856], ["S", "6c", 0.1016, 0.2407, 0.582], ["S", "6c", 0.0941, 0.5732, 0.27]], "relaxed_in": "r²SCAN", "starting_structure": "a calculated one from the Materials Project"}, "values": {"infrared_active_lines": 22, "strongest_line_cm-1": 176, "its_intensity_km_per_mol": 868, "total_intensity_km_per_mol": 6007, "highest_polar_longitudinal_frequency_cm-1": 496, "lines": [{"frequency_cm-1": 49, "symmetry": "A (∥ c)", "relative_intensity": 0, "raman_active": true, "kinetic_energy": "Gd 89%"}, {"frequency_cm-1": 70, "symmetry": "B", "relative_intensity": null, "raman_active": false, "kinetic_energy": "Gd 94%"}, {"frequency_cm-1": 72, "symmetry": "E2", "relative_intensity": null, "raman_active": true, "kinetic_energy": "Gd 90%"}, {"frequency_cm-1": 77, "symmetry": "E1 (⊥ c)", "relative_intensity": 0, "raman_active": true, "kinetic_energy": "Gd 94%"}, {"frequency_cm-1": 84, "symmetry": "E2", "relative_intensity": null, "raman_active": true, "kinetic_energy": "Gd 86%"}, {"frequency_cm-1": 86, "symmetry": "E1 (⊥ c)", "relative_intensity": 2, "raman_active": true, "kinetic_energy": "Gd 77%, Mn 16%"}, {"frequency_cm-1": 87, "symmetry": "B", "relative_intensity": null, "raman_active": false, "kinetic_energy": "Gd 81%"}, {"frequency_cm-1": 94, "symmetry": "A (∥ c)", "relative_intensity": 2, "raman_active": true, "kinetic_energy": "Mn 63%, S 21%, Gd 15%"}, {"frequency_cm-1": 95, "symmetry": "E2", "relative_intensity": null, "raman_active": true, "kinetic_energy": "Gd 82%"}, {"frequency_cm-1": 127, "symmetry": "B", "relative_intensity": null, "raman_active": false, "kinetic_energy": "Gd 93%"}, {"frequency_cm-1": 128, "symmetry": "E2", "relative_intensity": null, "raman_active": true, "kinetic_energy": "Mn 73%, S 16%"}, {"frequency_cm-1": 131, "symmetry": "E1 (⊥ c)", "relative_intensity": 2, "raman_active": true, "kinetic_energy": "S 47%, Mn 32%"}, {"frequency_cm-1": 143, "symmetry": "E1 (⊥ c)", "relative_intensity": 94, "raman_active": true, "kinetic_energy": "S 42%, Gd 39%, Al 15%"}, {"frequency_cm-1": 149, "symmetry": "E2", "relative_intensity": null, "raman_active": true, "kinetic_energy": "S 57%, Al 32%", "motion": "shifts AlS₄ groups"}, {"frequency_cm-1": 149, "symmetry": "A (∥ c)", "relative_intensity": 17, "raman_active": true, "kinetic_energy": "Gd 74%, S 15%"}, {"frequency_cm-1": 162, "symmetry": "A (∥ c)", "relative_intensity": 25, "raman_active": true, "kinetic_energy": "S 71%, Gd 19%", "motion": "shifts AlS₄ groups"}, {"frequency_cm-1": 171, "symmetry": "B", "relative_intensity": null, "raman_active": false, "kinetic_energy": "Mn 60%, S 37%"}, {"frequency_cm-1": 176, "symmetry": "A (∥ c)", "relative_intensity": 100, "raman_active": true, "kinetic_energy": "S 59%, Gd 26%", "motion": "stretches Mn–S"}, {"frequency_cm-1": 179, "symmetry": "B", "relative_intensity": null, "raman_active": false, "kinetic_energy": "S 84%", "motion": "turns AlS₄ groups"}, {"frequency_cm-1": 185, "symmetry": "E1 (⊥ c)", "relative_intensity": 79, "raman_active": true, "kinetic_energy": "S 91%"}, {"frequency_cm-1": 195, "symmetry": "E2", "relative_intensity": null, "raman_active": true, "kinetic_energy": "S 87%"}, {"frequency_cm-1": 202, "symmetry": "A (∥ c)", "relative_intensity": 3, "raman_active": true, "kinetic_energy": "S 89%"}, {"frequency_cm-1": 204, "symmetry": "E2", "relative_intensity": null, "raman_active": true, "kinetic_energy": "S 90%"}, {"frequency_cm-1": 207, "symmetry": "B", "relative_intensity": null, "raman_active": false, "kinetic_energy": "S 60%, Gd 18%, Al 18%", "motion": "shifts AlS₄ groups"}, {"frequency_cm-1": 209, "symmetry": "E1 (⊥ c)", "relative_intensity": 72, "raman_active": true, "kinetic_energy": "S 76%, Mn 16%"}, {"frequency_cm-1": 211, "symmetry": "A (∥ c)", "relative_intensity": 10, "raman_active": true, "kinetic_energy": "S 89%"}, {"frequency_cm-1": 226, "symmetry": "E1 (⊥ c)", "relative_intensity": 66, "raman_active": true, "kinetic_energy": "S 83%"}, {"frequency_cm-1": 230, "symmetry": "E2", "relative_intensity": null, "raman_active": true, "kinetic_energy": "S 93%"}, {"frequency_cm-1": 232, "symmetry": "B", "relative_intensity": null, "raman_active": false, "kinetic_energy": "S 98%"}, {"frequency_cm-1": 236, "symmetry": "E2", "relative_intensity": null, "raman_active": true, "kinetic_energy": "S 94%"}, {"frequency_cm-1": 236, "symmetry": "E1 (⊥ c)", "relative_intensity": 1, "raman_active": true, "kinetic_energy": "S 96%"}, {"frequency_cm-1": 258, "symmetry": "E1 (⊥ c)", "relative_intensity": 43, "raman_active": true, "kinetic_energy": "S 92%"}, {"frequency_cm-1": 258, "symmetry": "E2", "relative_intensity": null, "raman_active": true, "kinetic_energy": "S 95%"}, {"frequency_cm-1": 266, "symmetry": "B", "relative_intensity": null, "raman_active": false, "kinetic_energy": "S 84%", "motion": "stretches Mn–S"}, {"frequency_cm-1": 267, "symmetry": "A (∥ c)", "relative_intensity": 11, "raman_active": true, "kinetic_energy": "S 84%, Al 15%", "motion": "bends AlS₄ groups"}, {"frequency_cm-1": 273, "symmetry": "B", "relative_intensity": null, "raman_active": false, "kinetic_energy": "S 90%", "motion": "stretches Mn–S"}, {"frequency_cm-1": 275, "symmetry": "E2", "relative_intensity": null, "raman_active": true, "kinetic_energy": "S 98%"}, {"frequency_cm-1": 287, "symmetry": "A (∥ c)", "relative_intensity": 14, "raman_active": true, "kinetic_energy": "S 93%", "motion": "stretches Mn–S"}, {"frequency_cm-1": 296, "symmetry": "B", "relative_intensity": null, "raman_active": false, "kinetic_energy": "S 92%"}, {"frequency_cm-1": 296, "symmetry": "E1 (⊥ c)", "relative_intensity": 1, "raman_active": true, "kinetic_energy": "S 89%"}, {"frequency_cm-1": 359, "symmetry": "A (∥ c)", "relative_intensity": 3, "raman_active": true, "kinetic_energy": "S 99%", "motion": "stretches Al–S symmetrically"}, {"frequency_cm-1": 361, "symmetry": "B", "relative_intensity": null, "raman_active": false, "kinetic_energy": "S 99%", "motion": "stretches Al–S symmetrically"}, {"frequency_cm-1": 434, "symmetry": "E1 (⊥ c)", "relative_intensity": 87, "raman_active": true, "kinetic_energy": "Al 56%, S 44%", "motion": "stretches Al–S antisymmetrically"}, {"frequency_cm-1": 448, "symmetry": "E2", "relative_intensity": null, "raman_active": true, "kinetic_energy": "Al 57%, S 43%", "motion": "stretches Al–S antisymmetrically"}, {"frequency_cm-1": 474, "symmetry": "A (∥ c)", "relative_intensity": 59, "raman_active": true, "kinetic_energy": "Al 60%, S 40%", "motion": "stretches Al–S antisymmetrically"}, {"frequency_cm-1": 478, "symmetry": "B", "relative_intensity": null, "raman_active": false, "kinetic_energy": "Al 62%, S 38%", "motion": "stretches Al–S antisymmetrically"}]}, "ground_state": {"method": "r²SCAN", "program": "dft", "energy_above_hull_meV_per_atom": 2, "magnetic_order": "antiferromagnetic"}, "notes_on_the_results": {"notes": ["Those differ slightly, which adds to the error of any difference between the runs, and can by itself fail a check.", "The field's k-mesh was a little too coarse. So HSE06's response is corrected by half of the change that PBEsol+U shows from that mesh to a converged one, since HSE06's electronic permittivity changed by about that share in our tests. Uncorrected, the mean electronic permittivity is 6.24. In our tests HSE06's electronic permittivity was 5% below the measured one in MnO, and 7 to 25% below PBEsol+U's in four oxides.", "The second strongest line, at 143 cm⁻¹, is 94% as strong as the strongest, so a small error could make them change places.", "The Born charges, as means over directions and each element's atoms, are 4.10 for Gd, 2.29 for Mn, 2.64 for Al and −2.46 for S. A line's dipole needn't follow from the mean Born charges, since their principal values run from 3.39 to 5.07 for Gd, from 1.96 to 2.93 for Mn and from −3.01 to −1.89 for S.", "The remaining notes are on the crystal's structure and ground state.", "Without a U, the gap in r²SCAN of a compound with moments on an open d shell can be several times too narrow."]}, "run_times": {"this_property": ["r²SCAN finite-difference Γ-point phonons with their ground state (48 atoms, 18 k-points, spin-polarised): 1.8 h on 16 vCPUs (Intel Xeon).", "r²SCAN single point with Berry-phase polarisation, 73 runs (48 atoms, 30 k-points, spin-polarised): 62 s to 4.4 min each on 16 vCPUs, summing to 2.6 h.", "HSE06 single point (48 atoms, 6 k-points, spin-polarised): 5.2 min on 16 vCPUs (Intel Xeon).", "HSE06 DFPT permittivity and Born charges with their ground state (48 atoms, 6 k-points, spin-polarised): 2.3 h on 32 vCPUs (Intel Xeon).", "PBEsol+U single point, 2 runs (48 atoms, spin-polarised): 20 s (12 k-points) and 84 s (40 k-points) on 16 vCPUs.", "PBEsol+U single point with band energies, 3 runs (48 atoms, 40 k-points, spin-polarised): from 3.1 min (bands at 9 k-points) to 6.0 min (bands at 45 k-points) on 16 vCPUs (Intel Xeon), summing to 15 min.", "PBEsol+U DFPT permittivity and Born charges with their ground state (48 atoms, 6 k-points, spin-polarised): 13 min on 16 vCPUs (AMD EPYC).", "PBEsol+U DFPT permittivity and Born charges with their ground state (48 atoms, 30 k-points, further k-points of its own for the field's response, spin-polarised): 7.2 min on 16 vCPUs (Intel Xeon).", "Together these used 155 vCPU-hours."]}}